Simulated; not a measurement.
{"material": "Ruddlesden–Popper Ca₄Ti₃O₁₀, as a (001) film at −2% biaxial strain", "wanted": "its permittivity, soft modes and gap, as a capacitor's dielectric", "series": ["Ruddlesden–Popper A₄Ti₃O₁₀, as a (001) film at −2% biaxial strain: A changes", "Ruddlesden–Popper Caₙ₊₁TiₙO₃ₙ₊₁, as a (001) film at −2% biaxial strain: n changes", "Ruddlesden–Popper Ca₄Ti₃O₁₀, as a (001) film under biaxial strain: the strain changes", "Ruddlesden–Popper Ca₄M₃O₁₀, as a (001) film at −2% biaxial strain: M changes"], "method": "Plane-wave PAW DFT in VASP 6.6.1 (a patched build, r10), at 0 K and without spin, in a neutral periodic cell, Ca₈Ti₆O₂₀. It has a cutoff of 600 eV, mostly the GW potentials, a correction for Pulay stress, and 16 k-points, moved a quarter of a step off Γ. The learned potential PET-MAD searched for distortions from 33 shaken starts, and PBEsol relaxed its lowest 2 minima and went on from the lowest. Each functional relaxed the atoms and the lattice itself, and went on downhill wherever a vibration at Γ was unstable, alone or with a strain, whose stiffness was taken from the learned potential. So only distortions with this cell's period were tried. The film is a bulk cell with no surfaces, which can stretch and shear out of its plane. Its strain is counted from the stress-free cell's lattice in the same functional, made tetragonal at its own volume, and is positive in tension. Force constants are by central differences: along all 99 directions in PBEsol, and along the soft and polar ones (16 in r²SCAN+rVV10 and 18 in the LDA) in the others, with PBEsol's between the rest. Optical permittivities and Born charges are by perturbation theory, which VASP doesn't have for meta-GGAs. So each permittivity that is labelled r²SCAN+rVV10 has that functional's structure and forces, but PBEsol's optical part and Born charges on that structure. For fields of 1 MV/cm, the atoms are relaxed at fixed strain under the field's forces on their zero-field Born charges, with the symmetry that the field leaves. Gaps are on a finer mesh through Γ. A hybrid's is for the r²SCAN+rVV10 structure, as PBEsol's gap there plus the hybrid's change from it on a coarse mesh. The dielectric-dependent hybrid is PBE0 with its share of exact exchange set to 1 over PBEsol's mean optical permittivity there.", "definitions": "Permittivities are relative and at fixed strain, for one domain with classical ions at 0 K, and have no part from moving walls, hopping defects or carriers. a, b and c are the conventional axes of the ideal Ruddlesden–Popper structure, as this cell deforms them. Where it shears them, values along a, b and c are along the three perpendicular directions that lie nearest to them. A mean is a third of the trace. A numerical range is for every force constant being 0.1 eV/Å² stiffer or softer, and a permittivity is given as over a value where a direction that carries a dipole is too flat to resolve. The permittivity between two fields is the change in electric displacement over the change in field, each applied to the relaxed cell. An axis's soft mode is the lowest transverse vibration that gives at least a tenth of the ions' permittivity along it, or else the one that gives most. Where several give about a tenth, a slight change in the forces can change which that is. Even with no strain, a film's plane can split equal vibrations, and so their share. A negative frequency is an imaginary one. A polar distortion is one that allows a polarisation which the ions on their ideal sites wouldn't, and may be only a dopant's off-centring. Shifts are from the nearest ideal sites, less the anions' mean shift. Their polarisation has no part from the electrons, and includes that of the atoms that move around a dopant or vacancy, which isn't ferroelectricity. Space groups hold within 0.012 Å, and coordinations are Hoppe's effective ones. A cell's framework is the bonds of the cations on Ti's sites, up to 1.3 times each one's mean length. The cell counts as its phase while it keeps most of the ideal framework's bonds, gains few others, and keeps roughly its shape, so it may be tilted, distorted, or rebuilt around a dopant.", "known_errors": ["Against measurements, where the first method is judged by marks that were set beforehand. In these checks alone, a cell with any polar distortion counts as having a 1/ε of 0, since none of the measured crystals is ferroelectric.", "1/ε of titanates and KTaO₃ at room temperature, in r²SCAN+rVV10, PBEsol and the LDA: 5 values are off by a mean 46%, 61% and 32%, or with signs −43%, −61% and −12% (mark 20%). That misses. Scored again afterwards, with each polar cell's own permittivity: 5 values are off by a mean 36%, 42% and 32%, or with signs −33%, −41% and −12%.", "1/ε of rutile, titanates and BaZrO₃ under 50 K, in r²SCAN+rVV10, PBEsol and the LDA: 6 values are off by a mean 32%, 49% and 31%, or with signs −27%, −49% and −2.7% (mark 20%). That misses.", "1/ε between undoped oxides or their axes, in r²SCAN+rVV10, PBEsol and the LDA: 20 changes are off by 23%, 24% and 26% of their mean size (mark 50%); the sign is right in 20, 20 and 20 of 20 (mark 80%). That passes. Scored again afterwards, with each polar cell's own permittivity: 20 changes are off by 24%, 26% and 26% of their mean size; the sign is right in 20, 19 and 20 of 20.", "Whether a crystal, alloy or strained film is ferroelectric when cold, in r²SCAN+rVV10, PBEsol and the LDA: it's right in 17, 15 and 17 of 19 (mark 80%). That passes.", "Anatase's soft mode under strain, with no measurement on strained rutile, in r²SCAN+rVV10, PBEsol and the LDA: 3 changes are off by 113%, 121% and 62% of their mean size (mark 50%); the sign is right in 3, 3 and 3 of 3 (mark 100%). That misses.", "SrTiO₃'s permittivity between ±1 MV/cm at room temperature, from a fit that is probably extrapolated, and which of two directions in rutile a field lowers more, in r²SCAN+rVV10, PBEsol and the LDA: 1 value is off by 39%, 54% and 17%, or with signs 39%, 54% and 17% (mark 30%); the sign is right in 1, 1 and 1 of 1 (mark 100%). That misses.", "Undoped oxides' soft modes at room temperature, in r²SCAN+rVV10, PBEsol and the LDA: 11 values are off by a mean 17%, 27% and 15%, or with signs −14%, −27% and −9% (mark 15%). That misses.", "Lattice constants from rutile to RuO₂, IrO₂ and SnO₂, in r²SCAN+rVV10, PBEsol and the LDA: 6 changes are off by 10%, 17% and 16% of their mean size (mark 20%); the sign is right in 6, 6 and 6 of 6 (mark 100%). That passes.", "Undoped oxides' lattice constants at room temperature, in r²SCAN+rVV10, PBEsol and the LDA: 12 values are off by a mean 0.2%, 0.3% and 1.2%, or with signs −0.2%, −0.3% and −1.2% (mark 0.5%). That passes.", "Undoped oxides' optical permittivity, which for the first method is PBEsol's on its structure, in r²SCAN+rVV10, PBEsol and the LDA: 7 values are off by a mean 15%, 16% and 15%, or with signs 15%, 16% and 15% (mark 10%). That misses.", "Undoped oxides' gaps, mostly optical ones, in HSE06, the dielectric-dependent hybrid, r²SCAN+rVV10, PBEsol and the LDA: 18 values are off by a mean 8%, 6%, 29%, 42% and 40%, or with signs −2.6%, 3.0%, −29%, −42% and −40% (mark 10%); 11 changes are off by 38%, 20%, 38%, 48% and 43% of their mean size (mark 50%); the sign is right in 10, 11, 10, 9 and 10 of 11 (mark 80%). That passes.", "A ferroelectric cell's permittivity is that of one frozen domain. So a dopant or strain that makes it more polar can lower it here, and yet raise it at room temperature, by bringing the Curie point nearer. No such permittivity has a check against measurements.", "A finer k-mesh moved a soft mode's force constant by up to 0.1 eV/Å² in rutile, anatase and SrTiO₃, which is about 3% of a permittivity of 100, and 30% of one of 1,000. Equivalent axes can differ by as much. Four cases were repeated whole on finer meshes, which moved their gaps by under 1%.", "In the first 63 repeats in Quantum ESPRESSO, with other potentials, PBEsol's 1/ε differed by a median 3%. Soft crystals differed more: KTaO₃'s permittivity was about 330 here and 2,500 there, and BaO's 109 and 75.", "The learned potential slightly favours polar forms. Of the first 135 cells that were searched again from another seed, two ended lower, by 1 and 4 meV per formula unit. "], "static_permittivity_normal_to_the_film": {"r²SCAN+rVV10": 40.9, "PBEsol": 43.4, "LDA": 38.0}, "static_permittivity_along_a_b_c": {"r²SCAN+rVV10": [84.0, 84.0, 40.8], "PBEsol": [94.4, 94.4, 43.4], "LDA": [72.0, 72.0, 38.0]}, "mean_static_permittivity": {"r²SCAN+rVV10": 69.6, "PBEsol": 77.4, "LDA": 60.7}, "principal_static_permittivities": {"r²SCAN+rVV10": [40.7, 82.3, 85.7], "PBEsol": [43.3, 90.4, 98.4], "LDA": [37.9, 69.9, 74.2]}, "optical_permittivity_along_a_b_c": {"PBEsol": [5.77, 5.77, 5.49], "LDA": [5.81, 5.81, 5.52]}, "normal to the film": {"static_permittivity's_numerical_range": {"r²SCAN+rVV10": [40.2, 41.6], "PBEsol": [42.6, 44.3], "LDA": [37.4, 38.7]}, "permittivity_between_fields_of_±1_MV_per_cm": {"r²SCAN+rVV10": 40.7, "PBEsol": 43.1, "LDA": 38.0}, "polarisation_gained_in_each_field_uC_per_cm2": {"r²SCAN+rVV10": [3.51, 3.51], "PBEsol": [3.73, 3.73], "LDA": [3.27, 3.27]}, "energy_stored_in_each_field_J_per_cm3": {"r²SCAN+rVV10": [1.75, 1.75], "PBEsol": [1.85, 1.85], "LDA": [1.63, 1.63]}}, "soft_mode_along_a_b_c_per_cm": {"r²SCAN+rVV10": [119, 119, 203], "PBEsol": [115, 115, 192], "LDA": [124, 124, 204]}, "its_share_of_the_ions'_permittivity": {"r²SCAN+rVV10": [0.23, 0.23, 0.1], "PBEsol": [0.25, 0.25, 0.16], "LDA": [0.21, 0.21, 0.12]}, "the_cell's_lowest_and_highest_optical_vibration_per_cm": {"PBEsol": [97, 827]}, "gap_eV": {"r²SCAN+rVV10": 2.89, "PBEsol": 2.46, "LDA": 2.45, "HSE06": 4.05, "dielectric-dependent hybrid": 4.09}, "dielectric-dependent_hybrid's_share_of_exact_exchange": 0.176, "space_group": {"r²SCAN+rVV10": "P2_1/c", "PBEsol": "P2_1/c", "LDA": "P2_1/c"}, "a_b_c_A": {"r²SCAN+rVV10": [3.743, 3.743, 27.514], "PBEsol": [3.744, 3.744, 27.395], "LDA": [3.706, 3.706, 27.138]}, "angles_deg": {"r²SCAN+rVV10": [89.7, 89.7, 90.0], "PBEsol": [89.7, 89.7, 90.0], "LDA": [89.6, 89.6, 90.0]}, "volume_per_formula_unit_A3": {"r²SCAN+rVV10": 192.73, "PBEsol": 191.97, "LDA": 186.34}, "mean_polar_shift_of_Ti_along_a_b_c_A": {"r²SCAN+rVV10": [0.0, 0.0, 0.0], "PBEsol": [0.0, 0.0, 0.0], "LDA": [0.0, 0.0, 0.0]}, "mean_angle_at_the_anions_that_join_octahedra_deg": {"r²SCAN+rVV10": 155.2, "PBEsol": 154.6, "LDA": 153.8}, "as_a_film": {"normal_along_a_b_c": [0.0, 0.0, 1.0], "mean_stress_in_the_plane_GPa": {"r²SCAN+rVV10": -5.4, "PBEsol": -5.2, "LDA": -5.6}, "energy_over_the_stress-free_cell_meV_per_formula_unit": {"r²SCAN+rVV10": 137.6, "PBEsol": 136.0, "LDA": 143.9}}, "what_explains_them_in_r²SCAN+rVV10": {"by_element": {"Ca": {"mean_bond_A": 2.432, "shortest_bond_A": 2.28, "coordination": 6.9, "largest_shift_A": 0.2, "mean_PBEsol_born_charge_along_a_b_c_e": [2.39, 2.39, 2.63]}, "Ti": {"mean_bond_A": 1.936, "shortest_bond_A": 1.91, "coordination": 6.0, "largest_shift_A": 0.09, "mean_PBEsol_born_charge_along_a_b_c_e": [6.99, 6.99, 5.95]}, "O": {"largest_shift_A": 0.46, "mean_PBEsol_born_charge_along_a_b_c_e": [-3.05, -3.05, -2.84]}}, "framework's_bonds": {"ideal": 36, "lost": 0, "new": 0}, "valence_edge": {"over_the_mean_potential_at_the_oxygen_cores_eV": 121.89, "elements'_shares": {"O": 0.95}}, "conduction_edge": {"over_the_mean_potential_at_the_oxygen_cores_eV": 124.78, "elements'_shares": {"Ti": 0.95}}}, "changes": {"from": "Ruddlesden–Popper Ca₄Ti₃O₁₀, as a (001) film at 0% biaxial strain", "1000 over the static permittivity normal to the film": {"r²SCAN+rVV10": -4.9, "PBEsol": -5.4, "LDA": -5.3, "methods_agree_on_the_sign": "yes"}, "1000 over the mean static permittivity": {"r²SCAN+rVV10": 6.6, "PBEsol": 7.4, "LDA": 4.8, "methods_agree_on_the_sign": "yes"}, "the permittivity between fields of ±1 MV/cm normal to the film": {"r²SCAN+rVV10": 6.7, "PBEsol": 7.9, "LDA": 6.4, "methods_agree_on_the_sign": "yes"}, "the gap, in eV": {"r²SCAN+rVV10": 0.05, "PBEsol": 0.0, "LDA": 0.02, "HSE06": 0.05, "dielectric-dependent hybrid": 0.04, "methods_agree_on_the_sign": "too close to tell"}}, "run_times": ["a search with the learned potential PET-MAD, 2 runs (34 atoms): 126 to 127 s each on 16 vCPUs (AMD EPYC, Intel Xeon).", "PBEsol relaxation in VASP, 6 runs (34 atoms): 275 to 457 s each on 32 vCPUs (AMD EPYC).", "PBEsol forces on displaced atoms in VASP, 10 runs (34 atoms): 888 to 1,922 s each on 32 vCPUs (AMD EPYC, Intel Xeon).", "r²SCAN+rVV10 relaxation in VASP, 2 runs (34 atoms): 771 to 1,110 s each on 32 vCPUs (AMD EPYC).", "PBEsol permittivity and Born charges by perturbation theory in VASP, 3 runs (34 atoms): 1,854 to 2,426 s each on 32 vCPUs (AMD EPYC, Intel Xeon).", "r²SCAN+rVV10 forces on displaced atoms in VASP, 10 runs (34 atoms): 635 to 1,195 s each on 32 vCPUs (AMD EPYC, Intel Xeon).", "r²SCAN+rVV10 relaxation under constant forces in VASP (34 atoms): 1,121 s on 32 vCPUs (AMD EPYC).", "r²SCAN+rVV10 levels on a fine mesh in VASP (34 atoms): 272 s on 32 vCPUs (AMD EPYC).", "PBEsol relaxation under constant forces in VASP (34 atoms): 409 s on 32 vCPUs (AMD EPYC).", "PBEsol levels on a fine mesh in VASP, 3 runs (34 atoms): 151 to 246 s each on 32 vCPUs (AMD EPYC).", "LDA relaxation in VASP, 2 runs (34 atoms): 376 to 420 s each on 32 vCPUs (AMD EPYC, Intel Xeon).", "LDA forces on displaced atoms in VASP, 7 runs (34 atoms): 185 to 4,747 s each on 32 vCPUs (AMD EPYC, Intel Xeon).", "LDA permittivity and Born charges by perturbation theory in VASP (34 atoms): 1,879 s on 32 vCPUs (AMD EPYC).", "LDA relaxation under constant forces in VASP (34 atoms): 358 s on 32 vCPUs (AMD EPYC).", "LDA levels on a fine mesh in VASP (34 atoms): 152 s on 32 vCPUs (Intel Xeon).", "HSE06 single point in VASP, 2 runs (34 atoms): 1,536 to 1,720 s each on 32 vCPUs (AMD EPYC).", "dielectric-dependent hybrid single point in VASP (34 atoms): 1,235 s on 32 vCPUs (AMD EPYC)."]}